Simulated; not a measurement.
{"formula": "DyMn2", "space_group": "Fd-3m", "property": "magnetic ground state among collinear orders", "method": {"name": "r²SCAN", "program": "our DFT code", "known_error": "On metals of V to Ni other than oxides and halides in our tests, it told rightly whether a magnet has a net moment or is an antiferromagnet in 82 of 96, made strong magnets' net moments 14% too large on average, and gave moments to 13 of 22 that have no magnetic order. Its competing phases and elements may have used any of our builds. Put on one zero, their energies agreed within 0.13 meV per atom in nine of ten, but about one magnetic run in fifty ended in another state."}, "notes": ["The moments are spins alone, and a site's is that within a sphere whose radius is about 0.4 of its atom's shortest bond.", "Dy is calculated as trivalent, with its 4f electrons held in the core, so their moment and levels are left out. Its PAW file is pslibrary's, regenerated with an added f projector that was set by agreement with VASP.", "Plain r²SCAN's moments in the antiferromagnetic metals that we tested were about right where the measured ones are large, but 1 to 2 μB too high where those are about 2 μB or less. Plain r²SCAN also gives moments, small or large, to many metals that have no magnetic order.", "r²SCAN's large moments on Mn made several metals' volumes over 5% too large in our tests."], "caution": "Some of these results are doubtful; see the notes after them.", "structure": {"origin_choice": 2, "cell": {"a": 7.815}, "sites": [["Dy", "8a", 0.125, 0.125, 0.125], ["Mn", "16d", 0.5, 0.5, 0.5]], "relaxed_in": "r²SCAN", "starting_structure": "a calculated one from the Materials Project"}, "values": {"magnetic_order_without_4f_moments": "antiferromagnetic", "kind_of_order_is_decided_in_this_method": true, "net_moment_without_4f_moments_μB_per_formula_unit": 0.0, "site_moments_without_4f_moments_μB": {"Mn": [3.86, -3.86]}, "list_of_orders": [{"order": "the ground state's order (spins opposed in 2/3 of the Mn–Mn pairs at 2.76 Å and 1/3 at 4.78 Å)", "energy_meV_per_magnetic_atom": -274}, {"order": "spins opposed in 2/3 of the Mn–Mn pairs at 2.76 Å and 2/3 at 4.78 Å", "energy_meV_per_magnetic_atom": -254}, {"order": "spins opposed in half of the Mn–Mn pairs at 2.76 Å and half at 4.78 Å", "energy_meV_per_magnetic_atom": -171}, {"order": "spins opposed in 1/3 of the Mn–Mn pairs at 2.76 Å and 2/3 at 4.78 Å", "energy_meV_per_magnetic_atom": -130}, {"order": "parallel spins on Mn with Dy opposed", "energy_meV_per_magnetic_atom": 0}]}, "ground_state": {"method": "r²SCAN", "program": "our DFT code", "energy_above_hull_meV_per_atom": 0}, "notes_on_the_results": {"notes": ["By their coarse meshes of k-points, the list's energies can be several meV off.", "Spins are opposed in 2/3 of the Mn–Mn pairs at 2.76 Å.", "This is the lowest state found from 12 collinear starts. The list's distances and energies, per Mn, are from rougher runs with fewer k-points, on the structure relaxed from parallel spins. With the two compared states relaxed and with the full k-points, this state lies 291 meV per Mn below the state whose large Mn spins are parallel. The list leaves out further states, from −79 up.", "In its magnetic order, a distortion strains the crystal by up to 0.8% and shifts atoms by up to 0.07 Å, which is averaged out in the structure that is given."]}}